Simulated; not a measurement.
{"formula": "Ti8ON4", "space_group": "P-4m2", "property": "surface energy and work function", "of": {"face": "(1 0 1)", "terminations": ["Ti2ON, with Ti2N2 at 0.91 Å beneath it as cut", "2 Ti, with Ti2N at 0.99 Å beneath it as cut"]}, "method": {"name": "r²SCAN on a slab", "program": "dft", "known_error": "In our r²SCAN tests, work functions were 0.2 eV too low on average and up to 0.7 (37 faces of 16 crystals), and five elements' mean surface energies within 21% of measurement; compounds' are untested."}, "notes": ["The surface stress is rough: in our test on one face of a metal, it went from 0.8 to 1.9 N/m with the mesh and the thickness.", "The slab's two sides differ, so its energy and stress are their means, and any pair of numbers is in the order of the terminations.", "The slab is bare and stoichiometric. A learned potential (PET-OMat) chose its cut and starting positions, from which r²SCAN relaxed it, with its middle held. A reconstruction may have been missed, and no other thickness was tried."], "values": {"mean_surface_energy_J_per_m2": 2.29, "work_function_eV": [2.8, 3.09], "mean_tensile_surface_stress_averaged_over_directions_N_per_m": 1.6, "outer_atoms_move_out_from_slab_middle_A": [{"O": -0.03, "N": -0.01, "Ti": -0.18}, {"Ti": {"least": -0.24, "greatest": -0.12}}]}, "structure": {"cell": {"a": 4.19, "c": 8.52}, "sites": [["Ti", "2e", 0, 0, 0.2495], ["Ti", "2f", 0.5, 0.5, 0.2566], ["Ti", "2g", 0, 0.5, 0.0122], ["Ti", "2g", 0, 0.5, 0.484], ["O", "1a", 0, 0, 0], ["N", "1c", 0.5, 0.5, 0.5], ["N", "1d", 0, 0, 0.5], ["N", "2g", 0, 0.5, 0.2497]], "relaxed_in": "r²SCAN", "starting_structure": "a calculated one, made by putting other elements into a structure from the Materials Project or the Crystallography Open Database and relaxing it with the learned potential PET-OMat", "slab": {"atoms": 39, "thickness_A": 11.3, "surface_cell": {"a": 4.19, "b": 9.49, "gamma": 90.0}}}, "ground_state": {"method": "r²SCAN", "program": "dft", "energy_above_hull_meV_per_atom": 53, "magnetic_order": "none"}, "notes_on_the_results": {"notes": ["The cut breaks 50.3 Ti–Ti (2.85 to 3.10 Å), 12.6 Ti–N (2.07 to 2.10 Å) and 5.0 Ti–O (2.10 to 2.13 Å) bonds per nm², for the two new faces together.", "Another cut of this face gives 2.3 J/m², as the mean of its two sides."]}, "run_times": {"this_property": ["The learned potential PET-OMat, first guess at the structure, which DFT may not use (13 atoms): 9 s on 4 vCPUs (Intel Xeon).", "The learned potential PET-OMat, screening and relaxations of candidate slabs, 3 runs (at most 112 atoms): from 41 s (1 face) to 5.2 min (12 faces) on 16 vCPUs (AMD EPYC), summing to 7.7 min.", "r²SCAN relaxation in a fixed cell, 4 runs (cell with vacuum): from 31 s (26 atoms, 81 k-points, 5 steps) to 83 s (39 atoms, 36 k-points, 7 steps) on 16 vCPUs (AMD EPYC), summing to 3.9 min.", "r²SCAN single point, 7 runs: from 15 s (13 atoms, 1,352 k-points) to 67 s (39 atoms, 78 k-points, cell with vacuum) on 16 vCPUs (AMD EPYC), summing to 4.8 min.", "Together these used 4.4 vCPU-hours.", "These runs were for 4 cuts of its faces together."]}}